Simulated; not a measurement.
{"formula": "C14H10CuN2O11Sr", "space_group": "P-1", "property": "orbital make-up of the electronic states", "method": {"name": "r²SCAN+rVV10, with Löwdin's projections of the states", "program": "our DFT code", "known_error": "In our tests on 61 crystals, our DFT code and VASP agreed within 0.05 eV on a centre and 1 point on a share nine times in ten, but another choice of orbitals often changes a share by 10 to 60% of itself, and typically moves a centre by 0.1 eV, or by 0.3 for an early metal's d and 0.7 for a metal's p."}, "notes": ["Our DFT code projects the states on free atoms' orbitals, made orthogonal by Löwdin's method, and our own script averages over energy, so counts and shares are approximate.", "A shell's centre is the mean energy of the middle 80% of its filled states, over all its element's atoms, and its marks are the means around their 10% and 90% points. Its count includes its share of the bonds, so a formally empty shell has one too.", "What a shell has below the lowest energy that is counted, as in the 2s bands of N, O and F, is left out, so its count can be short.", "Energies are from the valence-band top, and states are counted down to −12 eV. A shell may have gaps between its marks, so its centre is a mean and needn't be a level. Weight in a distant band can pull a mark far out, and the centre too.", "The shares of the highest filled and the lowest empty state are means over any states that are degenerate with them. Those within 0.3 eV can differ, since a flatter band nearby can outweigh that state.", "The rest of the states lies in shells that aren't named, such as most elements' outer s, or in no orbital, as between the atoms. Most metals' empty p shells aren't projected on, so their neighbours' counts and shares take in part of that weight.", "The empty d shell of Sr is projected on for the shares, and not for the counts.", "The d shell of Sr is wide enough to take in part of the neighbours' states, so its weight in the filled states can be too high.", "The remaining notes are on the crystal's structure and ground state.", "r²SCAN binds monovalent Cu in oxides too weakly against divalent Cu and the metal, by about 0.1 eV for each Cu atom in our test against measurement. So it makes Cu₂O unstable against CuO and Cu, though the real one is stable.", "Without a U, the gap in r²SCAN+rVV10 of a compound with moments on an open d shell can be several times too narrow.", "r²SCAN+rVV10 can choose the wrong magnetic order, or give one to a crystal that really has none."], "structure": {"cell": {"a": 9.048, "b": 9.585, "c": 10.177, "alpha": 107.39, "beta": 91.42, "gamma": 116.31}, "sites": [["Sr", "2i", 0.0841, 0.3993, 0.1186], ["Cu", "2i", 0.3298, 0.1754, 0.8084], ["C", "2i", 0.0149, 0.7606, 0.1934], ["C", "2i", 0.086, 0.7819, 0.4426], ["C", "2i", 0.0923, 0.8588, 0.3448], ["C", "2i", 0.1493, 0.8263, 0.7034], ["C", "2i", 0.1532, 0.8831, 0.5811], ["C", "2i", 0.1643, 0.0302, 0.3874], ["C", "2i", 0.2291, 0.123, 0.5278], ["C", "2i", 0.2945, 0.3022, 0.5901], ["C", "2i", 0.2964, 0.3968, 0.5095], ["C", "2i", 0.3525, 0.5652, 0.5743], ["C", "2i", 0.3633, 0.6736, 0.4886], ["C", "2i", 0.3937, 0.5282, 0.7937], ["C", "2i", 0.4033, 0.6316, 0.7189], ["C", "2i", 0.441, 0.5993, 0.9509], ["O", "2i", 0.0018, 0.3835, 0.8554], ["O", "2i", 0.0299, 0.1716, 0.8765], ["O", "2i", 0.0719, 0.6767, 0.6864], ["O", "2i", 0.156, 0.1708, 0.1443], ["O", "2i", 0.225, 0.944, 0.8214], ["O", "2i", 0.2431, 0.7721, 0.9836], ["O", "2i", 0.3018, 0.6017, 0.3587], ["O", "2i", 0.352, 0.5281, 0.0242], ["O", "2i", 0.4206, 0.2648, 0.0027], ["O", "2i", 0.4355, 0.8265, 0.5516], ["O", "2i", 0.4327, 0.8541, 0.248], ["N", "2i", 0.2228, 0.0474, 0.6194], ["N", "2i", 0.3416, 0.3658, 0.7312], ["H", "2i", 0.029, 0.6484, 0.4135], ["H", "2i", 0.0819, 0.052, 0.1188], ["H", "2i", 0.1684, 0.0898, 0.3118], ["H", "2i", 0.2481, 0.1833, 0.0927], ["H", "2i", 0.2553, 0.3411, 0.3969], ["H", "2i", 0.2745, 0.8648, 0.9504], ["H", "2i", 0.3101, 0.8119, 0.0762], ["H", "2i", 0.3813, 0.7715, 0.2944], ["H", "2i", 0.4473, 0.7623, 0.7744], ["H", "2i", 0.4712, 0.9621, 0.3214]], "relaxed_in": "r²SCAN+rVV10", "starting_structure": "a measured one from the Crystallography Open Database"}, "values": {"filled_shells": {"Cu 3d": {"electrons_per_atom": 9.2, "centre_eV": -1.82, "lower_mark_eV": -4.1, "upper_mark_eV": -0.3}, "C 2p": {"electrons_per_atom": 2.3, "centre_eV": -5.34, "lower_mark_eV": -9.5, "upper_mark_eV": -1.5}, "O 2p": {"electrons_per_atom": 4.8, "centre_eV": -3.4, "lower_mark_eV": -7.4, "upper_mark_eV": -0.8}, "N 2p": {"electrons_per_atom": 3.4, "centre_eV": -4.89, "lower_mark_eV": -9.0, "upper_mark_eV": -1.5}, "H 1s": {"electrons_per_atom": 0.5, "centre_eV": -6.5, "lower_mark_eV": -8.5, "upper_mark_eV": -3.8}}, "shares_within_0.3_eV_of_the_valence_band_top_percent": {"Cu 3d": 46, "O 2p": 33, "N 2p": 10, "C 2p": 5, "the rest": 6}, "shares_within_0.3_eV_of_the_conduction_band_bottom_percent": {"Cu 3d": 59, "O 2p": 16, "N 2p": 12, "C 2p": 4, "the rest": 9}, "shares_of_the_highest_filled_state_percent": {"O 2p": 36, "Cu 3d": 31, "N 2p": 17, "C 2p": 7, "H 1s": 1, "the rest": 8}, "shares_of_the_lowest_empty_state_percent": {"Cu 3d": 57, "O 2p": 15, "N 2p": 13, "C 2p": 6, "the rest": 8}}, "ground_state": {"method": "r²SCAN+rVV10", "program": "our DFT code", "energy_above_hull_meV_per_atom": 158, "magnetic_order": "antiferromagnetic"}, "run_times": {"this_property": ["Our DFT code, r²SCAN+rVV10 single point with density of states, 2 runs (78 atoms, 36 k-points, 294-point k-mesh for the density of states, spin-polarised): 22 min each on 16 vCPUs (AMD EPYC).", "Of these, the runs added for the analysis of the shells (methods run: r²SCAN+rVV10) used 6.0 vCPU-hours.", "Of these, the runs added for the analysis of the band edges (methods run: r²SCAN+rVV10) used 6.0 vCPU-hours.", "A calculation may also rest on runs that weren't added for it."]}}